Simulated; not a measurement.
{"formula": "Ba2Au17", "space_group": "R-3m", "property": "optical response and colour of a metal", "method": {"name": "r²SCAN", "program": "dft", "known_error": "In our tests on 21 metals, its reflectance near 633 nm missed the measured one by 4 percentage points in the median, but by 19 to 28 in copper, TiN and AuAl₂, and in an earlier test by 38 in VN."}, "notes": ["The spectrum is that of independent particles, without local fields or spin–orbit coupling. The free electrons' damping isn't calculated, but taken as 0.1 eV. The transitions between bands are smeared by 0.1 eV, and their lifetimes, which would smooth peaks and dips, are left out.", "A reflectance is a flat surface's at normal incidence, and the colour is that of its mirror reflection in daylight. They and ε are means over polarisations. The film is free-standing and has that mean ε, and the sunlight is AM1.5G. The sphere is far smaller than the wavelength, and a value for a range is a mean over photon energy.", "r²SCAN puts the filled d bands of Au too high, so any transitions from them begin too low, in a true metal by some tenths of an eV.", "The lowest plasmon is taken as the first energy at which ε₁ rises through zero with an ε₂ under 2, or under 5 if that zero is sharp."], "structure": {"cell": {"a": 9.767, "c": 14.08}, "sites": [["Ba", "6c", 0, 0, 0.3401], ["Au", "6c", 0, 0, 0.1], ["Au", "9d", 0.5, 0, 0.5], ["Au", "18f", 0.3032, 0, 0], ["Au", "18h", 0.166, 0.834, 0.4886]], "relaxed_in": "r²SCAN", "starting_structure": "a calculated one from the Alexandria database"}, "values": {"unscreened_plasma_energy_of_free_electrons_eV": 3.6, "least_unscreened_plasma_energy_over_polarisations_eV": 3.03, "polarisation_of_plasmon_and_onset": "along c", "lowest_plasmon_eV": null, "interband_onset_eV": null, "reflectance_percent": {"450 nm": 44, "550 nm": 59, "633 nm": 70, "650 nm": 71}, "permittivity_at_633_nm": {"ε1": -11, "ε2": 12}, "interband_ε2": {"0.5 eV": 148, "0.75 eV": 80, "1 eV": 43, "1.25 eV": 26, "1.5 eV": 18, "2 eV": 11, "3 eV": 8.9, "5 eV": 5.2}, "plasmonic_quality_−ε1/ε2_at_633_nm": 0.91, "colour_CIELAB": {"L*": 81, "a*": 5, "b*": 15, "C*": 16}, "sunlight_absorbed_by_an_opaque_piece_percent": 33, "daylight_through_a_10_nm_film_percent": 40, "width_of_hyperbolic_range_eV": 0.0, "absorption_of_a_small_sphere_in_water_um2_per_um3": {"400 to 700 nm": 26, "700 to 1350 nm": 4.0}, "mean_interband_ε2_from_800_to_2500_nm": 54}, "ground_state": {"method": "r²SCAN", "program": "dft", "energy_above_hull_meV_per_atom": 0, "magnetic_order": "none"}, "notes_on_the_results": {"notes": ["The free electrons' plasma energy is 3.60 eV (3.0 across c and 4.5 along c). The plasmon is given for light polarised along c, where the crystal conducts best. That polarisation's ε₁ first rises through zero at 5.89 eV, but with an ε₂ of 3.7 that is too damped to count as a plasmon. With such a loss a zero counts only if its width is under a fifth of its energy, and this one's width is more than that energy. That polarisation has no plasmon up to 21 eV.", "For light polarised along c, the ε₂ of the transitions between bands is already over 1 at 0.3 eV, the lowest energy that is looked at, so no onset is given.", "At 633 nm, by axis, ε is −9.8 + 14i across c and −12 + 5.9i along c. Depending on the polarisation, it reflects 65% across c and 79% along c, a contrast of 14 points.", "The absorption of a small sphere of it in water has no strong, clear peak between 0.5 and 5 eV, but rises to 82 μm² per μm³ by 5 eV. The sphere's plasmon needs ε₁ near −3.5 and a small ε₂.", "From 5.89 eV to 6.34 eV, ε₁ is negative for one polarisation and positive for another, and that is the widest of several such stretches. But to count as hyperbolic it has to be larger in size than ε₂ in both, and no such range is 0.05 eV wide. Within that stretch it comes nearest at 6.22 eV, where ε is −0.20 + 3.3i across c and 0.19 + 3.4i along c."]}, "run_times": {"this_property": ["r²SCAN single point with independent-particle optics (19 atoms, 175 k-points, 294 bands, k·p interpolation between the k-points): 2.3 min on 16 vCPUs (Intel Xeon)."]}}